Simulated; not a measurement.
{"formula": "CaOsO3", "space_group": "Pnma", "property": "electric field gradients and quadrupole couplings", "method": {"name": "r²SCAN", "program": "dft", "known_error": "These runs use the DFT code's usual PAW data, as the ground state did."}, "notes": ["The gradients are for atoms at rest. Vzz is the tensor's principal value of largest size. A coupling is the size of eQVzz/h, for the isotope's tabulated quadrupole moment Q (Stone, IAEA, INDC(NDS)-0833, 2021). A site's number counts its element's sites in the structure's order.", "Spin–orbit coupling is left out, which can move the gradients at and beside Os. In our tests it moved some heavy elements' by next to nothing, and Bi's in Bi₂Se₃ by over half.", "We haven't compared a gradient at Os with measurement, so the known error doesn't cover it.", "The gradients are those of the magnetic state, whose order, uneven filling of the orbitals or slight distortion can give a site a gradient or an asymmetry that the structure's symmetry forbids. Where it makes a site's atoms differ, the largest is given. An NQR line leaves out the hyperfine field of that order, which would split it.", "The gradient at Os depends on how its open d shell is filled, which spin–orbit coupling, left out here, can change. In our tests on four salts of Fe with nearly degenerate d orbitals, the splittings were mostly 1.6 to 3 times too large.", "The remaining notes are on the crystal's structure and ground state.", "Without a U, r²SCAN can turn an insulating oxide or halide with moments into a metal.", "The magnetic orders were compared without spin–orbit coupling, which is strong on Os, and can change which is lowest.", "r²SCAN can give a metal moments that are too large, or that the real one lacks, and can choose the wrong order."], "caution": "Some of these results are doubtful; see the notes after them.", "structure": {"cell": {"a": 5.614, "b": 7.669, "c": 5.335}, "sites": [["Ca", "4c", 0.0631, 0.25, 0.48], ["Os", "4a", 0, 0, 0], ["O", "4c", 0.4694, 0.25, 0.6032], ["O", "8d", 0.201, 0.5488, 0.6945]], "relaxed_in": "r²SCAN", "starting_structure": "a calculated one from the Open Quantum Materials Database"}, "values": {"sites": {"Ca": {"Vzz_1e21_V_per_m2": -1.92, "asymmetry": 0.17, "isotope": "43Ca", "quadrupole_coupling_size_MHz": 1.9, "highest_NQR_line_MHz": 0.405}, "Os": {"Vzz_1e21_V_per_m2": -10.8, "asymmetry": 0.62, "Vzz_axis": "at 52° to its shortest bond (to O)", "isotope": "189Os", "quadrupole_coupling_size_MHz": 224, "highest_NQR_line_MHz": 119}, "O1": {"Vzz_1e21_V_per_m2": 9.35, "asymmetry": 0.13, "isotope": "17O", "quadrupole_coupling_size_MHz": 5.79, "highest_NQR_line_MHz": 1.73}, "O2": {"Vzz_1e21_V_per_m2": 9.52, "asymmetry": 0.06, "isotope": "17O", "quadrupole_coupling_size_MHz": 5.89, "highest_NQR_line_MHz": 1.77}}}, "ground_state": {"method": "r²SCAN", "program": "dft", "energy_above_hull_meV_per_atom": 86, "magnetic_order": "antiferromagnetic", "kind_of_order_is_decided_in_this_method": false}, "notes_on_the_results": {"notes": ["By Löwdin's projections in the DFT code, Os's d orbitals hold 6.06 electrons, and dxy + dx²−y² − (dxz + dyz)/2 − dz² is −0.19, with z along the axis of Vzz. These counts move charge from anions to cations, so they compare only between sites with like neighbours, and to about 0.03 electron. A positive imbalance makes Vzz more positive, but uneven p orbitals, which aren't counted, often outweigh it.", "At Ca, O1 and O2, a coarser mesh of k-points may change the gradient by up to a quarter, or by 0.04 × 10²¹ V/m² where it is small.", "The remaining notes are on the crystal's structure and ground state.", "Another structure of this formula, one from OQMD in space group C2/m, lies 19 meV per atom below the crystal.", "The magnetic order is undecided, since the lowest states are too close to rank with confidence.", "By the formula's charges, its Os has four 5d electrons, and in an octahedron spin–orbit coupling usually leaves such an ion with no moment (J = 0). So the real crystal may well have no moments on Os, and no order of them. In our tests K₂OsBr₆ and Ba₂YIrO₆ kept their moments even with the coupling, though both are really non-magnetic (Warzanowski et al., doi:10.1103/PhysRevB.108.125120, 2023; and Hammerath et al., arXiv:1707.06027, 2017)."]}, "run_times": {"this_property": ["r²SCAN single point with electric field gradients (40 atoms, 240 k-points, spin-polarised): 84 s on 16 vCPUs (Intel Xeon).", "r²SCAN single point with electric field gradients on a coarser k-mesh as a check (40 atoms, 120 k-points, spin-polarised): 1.9 min on 16 vCPUs (Intel Xeon).", "r²SCAN single point (40 atoms, 196 k-points, spin-polarised): 2.9 min on 16 vCPUs (AMD EPYC).", "Together these used 99 vCPU-minutes."]}}